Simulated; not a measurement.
{"formula": "TlSr2Cu2AmO7", "space_group": "Pmm2", "property": "magnetic ground state among collinear orders", "method": {"name": "r²SCAN+U (U = 3 eV on Cu)", "program": "dft", "known_error": "It can choose the wrong order, or give one to a crystal that really has none, and on three antiferromagnets of divalent Cu in our tests, r²SCAN with a U made the strongest coupling 1.3 to 1.9 times the measured one."}, "notes": ["The moments are spins alone, and a site's is that within a sphere whose radius is about 0.4 of its atom's shortest bond.", "The values with spin–orbit coupling rest on a further run, with no atom moved and the spins started along c. All the others leave it out.", "Nearly all the compounds of Am from which the hull is built are copies of like elements' compounds, so a missing competing phase is likelier than usual.", "A partly filled 5f shell has several states in r²SCAN, and a calculation can end in one that is up to 0.1 eV per atom above the lowest, with another gap and another ranking of the magnetic orders. In our tests against measurement, r²SCAN bound trivalent americium too weakly, by about 0.8 eV for each Am atom, and tetravalent by 0.4. So it can make americium divalent where it really isn't.", "The moments on americium are the spins alone, without the orbital moment. In trivalent americium, the usual kind, the orbital moment cancels the spin, so americium may really have no moment.", "r²SCAN puts the filled 5f levels of americium too high and the empty ones too low, so the real gap may be much wider than r²SCAN's, as it was by 1.5 to 2 eV in our tests of three dioxides.", "With spin–orbit coupling a gap in r²SCAN+U is usually too narrow, so it needn't be nearer the real one than the gap without.", "Where Cu is beyond divalent, the gap and the moments can be false: r²SCAN with a U gave both to LaCuO₃, whose films are paramagnetic metals (Wang et al., arXiv:2504.07369, 2025)."], "caution": "Some of these results are doubtful; see the notes after them.", "structure": {"cell": {"a": 3.834, "b": 12.053, "c": 3.85}, "sites": [["Tl", "1a", 0, 0, 0], ["Sr", "2h", 0.5, 0.2066, 0.4436], ["Cu", "2g", 0, 0.359, 0.941], ["Am", "1d", 0.5, 0.5, 0.4412], ["O", "1c", 0.5, 0, 0.3609], ["O", "2g", 0, 0.1715, 0.9213], ["O", "2g", 0, 0.3745, 0.4408], ["O", "2h", 0.5, 0.3751, 0.9418]], "relaxed_in": "r²SCAN+U (U = 3 eV on Cu)", "starting_structure": "a guess, made by putting other elements into another crystal's structure, with its cell estimated from like compounds, by learned potentials and a fit to DFT's volumes"}, "values": {"magnetic_order": "antiferromagnetic", "kind_of_order_is_decided_in_this_method": true, "net_moment_μB_per_formula_unit": 0.0, "site_moments_μB": {"Cu": [0.56, -0.56], "Am": [5.43, -5.43]}, "with_spin_orbit": {"sizes_of_spin_moments_μB": {"Cu": 0.54, "Am": 5.21}}, "without_it_on_the_same_k_points": {"sizes_of_spin_moments_μB": {"Cu": 0.56, "Am": 5.43}}, "list_of_orders": [{"order": "the ground state's order (spins opposed in half of the Am–Cu pairs at 3.20 Å, none of the Cu–Cu pairs at 3.36 Å, all at 3.84 Å, all at 3.86 Å and all at 8.65 Å)", "energy_meV_per_magnetic_atom": -83}, {"order": "spins opposed in half of the Am–Cu pairs at 3.20 Å, none of the Cu–Cu pairs at 3.36 Å, all at 3.84 Å, all at 3.86 Å and none at 8.65 Å", "energy_meV_per_magnetic_atom": -83}, {"order": "spins opposed in half of the Am–Cu pairs at 3.20 Å, all of the Cu–Cu pairs at 3.36 Å, all at 3.84 Å, all at 3.86 Å and all at 8.65 Å", "energy_meV_per_magnetic_atom": -82}, {"order": "Am opposed to Cu (spins opposed in all of the Am–Cu pairs at 3.20 Å, none of the Cu–Cu pairs at 3.36 Å, none at 3.84 Å, none at 3.86 Å and none at 8.65 Å)", "energy_meV_per_magnetic_atom": 0}]}, "ground_state": {"method": "r²SCAN+U", "program": "dft", "energy_above_hull_meV_per_atom": 34}, "notes_on_the_results": {"notes": ["By their coarse meshes of k-points, the list's energies can be several meV off.", "Spins are opposed in half of the Am–Cu pairs at 3.20 Å and in none of the Cu–Cu pairs at 3.40 Å. The pairs that O bridges at over 140° are Cu–O–Cu at 3.83 Å (168°) and 3.85 Å (169°), all opposed.", "This is the lowest state found from 17 collinear starts. The list's distances and energies, per Cu or Am atom, are from rougher runs with fewer k-points, on the structure relaxed from parallel spins. With the two compared states relaxed and with the full k-points, this state lies 79 meV per Cu or Am atom below the state that parallel spins led to. Some spins of a parallel start turned over by themselves, so there is no relaxed parallel state to compare with. The list leaves out further states, from −82 up.", "The electrons with a U may settle in several states, and this is the lowest that a search found in this cell."]}}